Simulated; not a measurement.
{"formula": "InAl7N8", "space_group": "Cm", "property": "a dopant's or impurity's charge states, levels and formation energy", "of": {"defect": "Zn on In's site"}, "series": ["Guests on In's site in InAl7N8 (Cm)", "Zn on In's site in different crystals"], "results": {"r²SCAN": {"method": {"name": "r²SCAN supercell at one k-point, searched from several starting structures in PBEsol, corrected for its size, and set against HSE06's band edges, with the energies of the states that are stable or nearly so from a larger supercell of 128 atoms", "program": "VASP 6.6.1 for the supercells and the alignment of the band edges, and our DFT code for the host's permittivities, gap in HSE06 and competing phases, with our own scripts for the search, the relaxations and the size correction", "known_error": "As it's run here, 23 levels of single acceptors were 0.20 eV from measured ones on average, or 48% of their mean depth, and mostly too deep. It gave no value for 1 more, which may be the harder ones. The tests of the method as it's run here weren't blind: the calculation, and our rules for which values count, were refined after results on those cases had been seen, though nothing was fitted to them. With earlier builds and no larger supercell, a blind test missed our pass mark on 15 acceptors, whose depths were 0.20 eV from measured ones on average (75% of the mean depth), and mostly too large. Localised holes have come out as much as 0.8 eV too deep, which for Zn in Ga₂O₃ was 108% of the measured depth. Formation energies were checked only for 8 interstitial 3d metals in Si, and were 0.43 eV (16%) from measured ones on average, and mostly too low.", "formation_energies": "They are VASP's, all raised by 0.02 eV, which is our DFT code's difference from it on single points at a charge of −1, each with its own elements. That is because VASP's PAW files here are lighter."}, "values": {"host_band_gap_in_HSE06_eV": 4.53, "stable_charges": [0, -1], "further_charges_may_be_stable": true, "transition_levels": [{"charges": "0/-1", "rests_on": "the carrier's orbital in the distorted cell without it, which avoids self-interaction", "above_valence_band_eV": 1.21, "below_conduction_band_eV": 3.32, "kind": "hole localised at the defect"}], "formation_energy_with_fermi_level_at_valence_band_top_eV": {"+1": 1.84, "0": 1.07, "-1": 2.29}, "formation_energy_with_fermi_level_in_mid_gap_eV": 0.02, "growth_for_these_energies": {"chemical_potentials_from_elements_at_0_K_eV": {"Zn": -0.03, "In": 0.0}, "in_equilibrium_with": ["the phases into which the crystal would decompose, in its place", "elemental In", "solid ZnIn₂ from Alexandria", "solid InN from the Materials Project"]}, "unpaired_electrons": {"0": 1, "-1": 0}, "capture_of_a_carrier": {"charge_before": 0, "captures": "electron", "zero_phonon_line_eV": 3.32, "relaxation_energy_eV": 0.53, "mean_phonon_energy_meV": 76, "huang_rhys_factor": 6.9, "classical_barrier_to_nonradiative_capture_eV": 3.71, "emission_peak_if_radiative_eV": 2.79, "emission_width_at_300_K_eV": 0.5}}, "bader_charges": {"method": "Bader's partition of r²SCAN's density in our DFT code, on VASP's structures and spins, in units of e. They are usually much smaller than formal charges.", "by_the_cell's_charge": {"−1": {"guest": 1.08, "atom_that_it_replaces": 1.54, "nearest_neighbours": [{"element": "N", "count": 4, "mean_charge": -2.33, "in_the_perfect_crystal": -2.27}]}}}, "second_code": {"method": "Our DFT code repeated the stable states in r²SCAN as single points on VASP's structures and spins, with its own PAW files and its own energies of the elements. It then searched each for a lower electronic state, with the spin free and the atoms held. The structures, the band edges, any change in a larger supercell and any hydrogen-like estimate are taken from the first calculation, so those aren't checked. For a localised carrier only the closed shell at its structure was repeated, since its energy is taken from that.", "levels_above_valence_band": {"(0/−1)": {"VASP_eV": 1.21, "dft_eV": 1.21, "difference_as_percent_of_the_gap": -0.1}}, "formation_energy_from_the_elements_in_mid_gap": {"VASP_eV": -0.03, "dft_eV": -0.01}, "search_by_charge": {"−1": "It found no state more than 0.05 eV lower."}}}, "HSE06": {"method": {"name": "HSE06 supercell at one k-point, with the atoms relaxed from where r²SCAN left them after a search in PBEsol, and corrected for its size, with r²SCAN's changes of energy in a larger supercell of 128 atoms", "program": "Our DFT code, after the semilocal runs in VASP 6.6.1, with our own scripts for the search, the relaxations and the size correction", "known_error": "As it's run here, 22 levels of single acceptors were 0.12 eV from measured ones on average, or 29% of their mean depth. It gave no value for 2 more, which may be the harder ones. The tests of the method as it's run here weren't blind: the calculation, and our rules for which values count, were refined after results on those cases had been seen, though nothing was fitted to them. It usually binds a localised hole less deeply than the study in r²SCAN does."}, "values": {"host_band_gap_eV": 4.54, "stable_charges": [1, 0, -1], "further_charges_may_be_stable": true, "transition_levels": [{"charges": "+1/0", "above_valence_band_eV": 0.17, "below_conduction_band_eV": 4.37}, {"charges": "0/-1", "above_valence_band_eV": 0.85, "below_conduction_band_eV": 3.69}], "capture_of_a_carrier": {"charge_before": 0, "captures": "electron", "zero_phonon_line_eV": 3.69, "relaxation_energy_eV": 0.61, "mean_phonon_energy_meV": 73, "huang_rhys_factor": 8.4, "classical_barrier_to_nonradiative_capture_eV": 3.84, "emission_peak_if_radiative_eV": 3.07, "emission_width_at_300_K_eV": 0.53}}}, "DD-RSH-CAM": {"method": {"name": "DD-RSH-CAM supercell at one k-point, with the atoms relaxed from where r²SCAN left them after a search in PBEsol, and corrected for its size, with r²SCAN's changes of energy in a larger supercell of 128 atoms", "program": "Our DFT code, after the semilocal runs in VASP 6.6.1, with our own scripts for the search, the relaxations and the size correction", "known_error": "As it's run here, 20 levels of single acceptors were 0.53 eV from measured ones on average, or 122% of their mean depth, and mostly too deep. We count that as a miss. It gave no value for 4 more, which may be the harder ones. The tests of the method as it's run here weren't blind: the calculation, and our rules for which values count, were refined after results on those cases had been seen, though nothing was fitted to them. Localised holes have come out over 1 eV too deep, which for Li in MgO is over 150% of the measured depth."}, "values": {"host_band_gap_eV": 5.22, "stable_charges": [1, 0, -1], "further_charges_may_be_stable": true, "transition_levels": [{"charges": "+1/0", "above_valence_band_eV": 0.6, "below_conduction_band_eV": 4.61}, {"charges": "0/-1", "above_valence_band_eV": 1.41, "below_conduction_band_eV": 3.8}], "capture_of_a_carrier": {"charge_before": 0, "captures": "electron", "zero_phonon_line_eV": 3.8, "relaxation_energy_eV": 0.84, "mean_phonon_energy_meV": 67, "huang_rhys_factor": 12.5, "classical_barrier_to_nonradiative_capture_eV": 2.61, "emission_peak_if_radiative_eV": 2.96, "emission_width_at_300_K_eV": 0.6}}}}, "agreement": "The functionals r²SCAN, HSE06 and DD-RSH-CAM agree that this defect can turn negative (an acceptor level), but not on whether it can also turn positive (a donor level): in r²SCAN it is stable at a charge of 0 and −1; in HSE06 and DD-RSH-CAM at +1, 0 and −1. A level counts here however deep it is, and needn't dope the crystal. Further charges may be stable in each. Of the levels that can be compared, (0/−1) differs most: r²SCAN, HSE06 and DD-RSH-CAM put it 27%, 19% and 27% of the way up their gaps, and differ by 8% of the gap. These results aren't independent: the hybrids start from r²SCAN's structures and spins, or from each other's, and try no other charge, and r²SCAN takes HSE06's band edges.", "formation_energy_from_the_elements_in_mid_gap": {"about": "The guest comes from its element at 0 K, and any atom that it replaces returns to its own, so no compound limits their chemical potentials. The Fermi level is in the middle of HSE06's gap, and each method has its own lowest charge there. The elements have r²SCAN's structures and magnetic orders in each method, but for weak moments and moves worth under 0.05 eV, and any change that r²SCAN found in a larger supercell is added in each. Unless it's noted otherwise, the r²SCAN and rev-vdW-DF2 values are VASP's, shifted by our DFT code's difference from it on single points in r²SCAN. The HSE06 value comes from the same code and supercells as its levels, with no dispersion forces. The rev-vdW-DF2 value comes from single points in VASP on r²SCAN's structures and spins, at each charge within 0.5 eV of the lowest in r²SCAN. HSE06's and rev-vdW-DF2's formation energies haven't been checked against measurements.", "r²SCAN": {"program": "VASP, shifted towards our DFT code", "charge": -1, "energy_eV": -0.01}, "HSE06": {"program": "our DFT code", "charge": -1, "energy_eV": -0.15, "by_charge_with_fermi_level_at_valence_band_top_eV": {"+1": 1.1, "0": 1.27, "−1": 2.12}}, "rev-vdW-DF2": {"program": "VASP, shifted towards our DFT code", "charge": -1, "energy_eV": -0.23}, "agreement": {"on_the_sign": "too near zero to tell", "spread_eV": 0.22, "spread_as_percent_of_the_mean_size": 169}}, "explaining_quantities": {"about": "These are for the first supercell, and the charges that came out stable, except those whose energy is only an estimate. Each functional relaxes from the last one's structure, and stops once it's predicted to gain under 8 meV more (16 in r²SCAN, after its first step), so distances may be a few hundredths of an Å off its own minimum, or still the last one's. One k-point can split bonds that should be equal, by as much as 6% for a soft centre in a narrow gap, and so a splitting of that size doesn't show a real distortion. A guest's move off its site may be false too. Orbitals are Kohn–Sham ones at the supercell's one k-point, which misses the band edges, and count from that functional's own valence-band top with no correction for the cell's charge, so they aren't transition levels. The nearest atoms needn't all be bonded.", "host_band_edges_on_r²SCAN's_structure_with_the_mean_potentials_aligned": {"r²SCAN": {"valence_band_top_eV": 0.0, "conduction_band_bottom_eV": 3.81}, "HSE06": {"valence_band_top_eV": -0.63, "conduction_band_bottom_eV": 3.9}}, "host_static_permittivity_in_r²SCAN_principal_values": [8.3, 8.3, 9.5], "r²SCAN": {"moments_and_shares": "within VASP's atomic spheres", "nearest_atoms_of_the_replaced_atom_Å": {"N": [2.08, 2.08, 2.09, 2.11]}, "by_charge": {"0": {"nearest_atoms_Å": {"N": [1.96, 1.96, 1.96, 2.11]}, "guest_off_its_site_Å": 0.08, "largest_move_of_a_host_atom_Å": 0.11, "percent_of_the_trapped_carrier_on_the_guest": 19}, "-1": {"nearest_atoms_Å": {"N": [2.01, 2.01, 2.02, 2.03]}, "guest_off_its_site_Å": 0.01, "largest_move_of_a_host_atom_Å": 0.08, "the_cell's_moment_μB": 0, "highest_filled_orbital": {"eV": 0.4, "percent_on_the_guest": 18}, "lowest_empty_orbital": {"eV": 4.86, "percent_on_the_guest": 1}}}}, "HSE06": {"moments_and_shares": "Hirshfeld's and Voronoi's, in our DFT code", "nearest_atoms_of_the_replaced_atom_Å": {"N": [2.08, 2.08, 2.08, 2.11]}, "by_charge": {"+1": {"nearest_atoms_Å": {"N": [1.91, 2.01, 2.01, 2.1]}, "guest_off_its_site_Å": 0.11, "largest_move_of_a_host_atom_Å": 0.09, "the_cell's_moment_μB": 2, "moment_on_the_guest_μB": 0.15, "highest_filled_orbital": {"eV": -0.18, "percent_on_the_guest": 0}, "lowest_empty_orbital": {"eV": 0.95, "percent_on_the_guest": 9}}, "0": {"nearest_atoms_Å": {"N": [1.96, 1.96, 1.97, 2.15]}, "guest_off_its_site_Å": 0.09, "largest_move_of_a_host_atom_Å": 0.1, "the_cell's_moment_μB": 1, "moment_on_the_guest_μB": 0.08, "highest_filled_orbital": {"eV": 0.11, "percent_on_the_guest": 8}, "lowest_empty_orbital": {"eV": 1.24, "percent_on_the_guest": 10}}, "-1": {"nearest_atoms_Å": {"N": [2.0, 2.0, 2.01, 2.03]}, "guest_off_its_site_Å": 0.01, "largest_move_of_a_host_atom_Å": 0.08, "the_cell's_moment_μB": 0, "highest_filled_orbital": {"eV": 0.27, "percent_on_the_guest": 9}, "lowest_empty_orbital": {"eV": 5.63, "percent_on_the_guest": 1}}}}, "DD-RSH-CAM": {"moments_and_shares": "Hirshfeld's and Voronoi's, in our DFT code", "nearest_atoms_of_the_replaced_atom_Å": {"N": [2.08, 2.08, 2.08, 2.11]}, "by_charge": {"+1": {"nearest_atoms_Å": {"N": [1.91, 2.04, 2.04, 2.14]}, "guest_off_its_site_Å": 0.13, "largest_move_of_a_host_atom_Å": 0.07, "the_cell's_moment_μB": 2, "moment_on_the_guest_μB": 0.11, "highest_filled_orbital": {"eV": -0.14, "percent_on_the_guest": 6}, "lowest_empty_orbital": {"eV": 1.99, "percent_on_the_guest": 8}}, "0": {"nearest_atoms_Å": {"N": [1.95, 1.95, 1.96, 2.3]}, "guest_off_its_site_Å": 0.18, "largest_move_of_a_host_atom_Å": 0.08, "the_cell's_moment_μB": 1, "moment_on_the_guest_μB": 0.05, "highest_filled_orbital": {"eV": 0.06, "percent_on_the_guest": 6}, "lowest_empty_orbital": {"eV": 2.55, "percent_on_the_guest": 8}}, "-1": {"nearest_atoms_Å": {"N": [2.01, 2.01, 2.02, 2.04]}, "guest_off_its_site_Å": 0.01, "largest_move_of_a_host_atom_Å": 0.07, "the_cell's_moment_μB": 0, "highest_filled_orbital": {"eV": 0.22, "percent_on_the_guest": 6}, "lowest_empty_orbital": {"eV": 6.41, "percent_on_the_guest": 1}}}}}, "structure": {"host": {"relaxed_in": "r²SCAN", "relaxed_by": "our DFT code", "cell": {"a": 10.17, "b": 6.315, "c": 7.464, "beta": 132.77}, "sites": [["In", "2a", 0, 0, 0], ["Al", "2a", 0.0872, 0, 0.6678], ["Al", "2a", 0.5008, 0, 0.0076], ["Al", "2a", 0.5767, 0, 0.6676], ["Al", "4b", 0.2497, 0.2528, 0.5039], ["Al", "4b", 0.3373, 0.2498, 0.1753], ["N", "2a", 0.2086, 0, 0.0022], ["N", "2a", 0.277, 0, 0.6695], ["N", "2a", 0.6919, 0, 0.0059], ["N", "2a", 0.7506, 0, 0.6437], ["N", "4b", 0.0273, 0.2674, 0.1858], ["N", "4b", 0.439, 0.2528, 0.5054]], "starting_structure": "an ordered model of a disordered alloy, made by putting other elements into a structure from the Materials Project or the Crystallography Open Database and relaxing it with the learned potential PET-OMat"}, "defect_in_r²SCAN": {"supercell_vectors_Å": [[-5.07, 6.315, 5.478], [5.07, 6.315, -5.478], [-5.1, 6.315, -5.481]], "the_16_nearest_atoms_from_the_guest_by_charge_Å": {"0": [["N", -0.52, 1.62, 0.97], ["N", -0.52, -1.62, 0.97], ["N", -0.6, 0.0, -1.87], ["N", 2.11, 0.0, 0.02], ["Al", -2.42, -1.56, 0.94], ["Al", -2.42, 1.56, 0.94], ["Al", -2.5, 0.0, -1.8], ["N", -3.1, 0.0, 0.03], ["Al", 0.05, -1.55, -2.69], ["Al", 0.05, 1.55, -2.69], ["Al", 0.05, -3.13, 0.03], ["Al", 0.05, 3.13, 0.03], ["Al", 0.06, 1.58, 2.74], ["Al", 0.06, -1.58, 2.74], ["Al", 2.56, 1.6, 0.97], ["Al", 2.56, -1.6, 0.97]], "-1": [["N", -0.65, 1.63, 0.98], ["N", -0.65, -1.63, 0.98], ["N", -0.72, 0.0, -1.88], ["N", 2.03, 0.0, 0.01], ["Al", 2.49, 1.55, 0.94], ["Al", 2.49, -1.55, 0.94], ["Al", 2.52, 0.0, -1.79], ["Al", -0.05, -1.54, -2.68], ["Al", -0.05, 1.54, -2.68], ["Al", -2.52, 1.56, 0.94], ["Al", -2.52, -1.56, 0.94], ["Al", -0.05, 3.12, 0.04], ["Al", -0.05, -3.12, 0.04], ["Al", -0.03, 1.58, 2.72], ["Al", -0.03, -1.58, 2.72], ["Al", -2.59, 0.0, -1.8]]}}}, "notes": {"on all the methods": ["Charges from +1 to −1 were calculated, in a supercell of 64 atoms whose images lie 9.8 Å apart. There, at one mean-value k-point, away from Γ, VASP relaxed 23 defect structures with PBEsol, and then, with r²SCAN, the best at each charge that the defect held. A relaxation stops, often at its first step in the second functional, once it is predicted to gain under 4 meV more in the first or 8 meV in the second (16 after its first step), and that gain is counted. One that runs out of steps may have up to 50 meV left. The size correction (after Kumagai and Oba) uses a static permittivity of 8.3 to 9.5 by axis. Of the structures in PBEsol, 8 began from random distortions, at charges of 0 and −1. Where PBEsol left other forms near the best there, the lowest few were relaxed in r²SCAN too. That stage found no clearly lower state that is counted.", "Only the nearest neighbours are listed, so longer bonds may be left out.", "Every value leaves out spin–orbit coupling, which in r²SCAN hardly changes the host's gap.", "The host was relaxed with its symmetry kept. On a coarser k-mesh that both codes took, VASP's gap with the supercell's PAW files differs from our DFT code's in HSE06 by −0.011 eV (−0.2%), and in DD-RSH-CAM by −0.041 eV (−0.8%). The conduction-band bottom is set by our DFT code's gap, so depths below it from VASP's cells would change by as much against VASP's own.", "DD-RSH-CAM's share of exact exchange comes from the electronic permittivity in r²SCAN, and wasn't made self-consistent. Fitted to the screening in the random-phase approximation on r²SCAN's bands, its inverse range is 1.43 Å⁻¹.", "The search can still miss a lower structure. In 91 settled defects of a random sample, twelve further random starting structures at each charge that they held lowered the least energy at some Fermi level by over 0.1 eV in 11, in r²SCAN's first supercell. The median of those falls was 0.4 eV (17% of the gap), and the largest 1.9 eV. Counting unstable charges too, 27 of 424 states fell by over 0.1 eV. This record's values include no such further random structures.", "To scale any error here, 0.1 eV is 2.2% of this crystal's gap in HSE06. The tests and other runs of ours that the methods' notes cite mostly used earlier builds of the programs."], "on r²SCAN": ["Aligned by the mean electrostatic potential, HSE06's valence-band top lies 0.63 eV below r²SCAN's, and its conduction-band bottom 0.09 eV above r²SCAN's, whose gap is 3.81 eV with the supercell's settings. Unless it is said below, a deep level stays put while those edges move, so its depth changes by that edge's shift.", "With r²SCAN, VASP also relaxed the states that are stable or nearly so in a larger supercell, of 128 atoms whose images lie 12.0 Å apart, and corrected them likewise. That changed their energies by +0.09 eV at 0, +0.01 eV at 0 with the hole trapped, +0.05 eV at 0 with the hole trapped in another way and −0.02 eV at −1. The results include those changes, while the structures and the relaxation that follows a capture are the first cell's. Any other charge takes the change of the nearest one that was repeated without a trapped carrier. Counting from the valence-band top, the first cell alone gave (0/−1) at 1.25 eV.", "At the level (0/−1) the hole is localised on and around one N (one with 3 Al and 1 Zn neighbours). Its energy is taken from the orbital that it empties, in the distorted cell with that orbital filled, since r²SCAN would spread it out, and moves with the valence-band top from r²SCAN to HSE06. It isn't known whether the defect can turn positive, since no starting structure put a second hole into the first one's distortion.", "At a charge of −1, it has 4 N at 2.02 Å, where In had 4 N at 2.08 to 2.11 Å. At a charge of 0 the defect has the localised hole. 42% of its orbital is on one N, with 19% on one Zn and 13% in all on two more N nearby. The first N's 3 bonds to Al, of 1.87 Å, lengthen by 0.05 Å, and its bond to Zn, of 2.03 Å, lengthens by 0.07 Å.", "By these energies the crystal can't form from N₂ at 1000 K and 1 bar (−1.03 eV for N), so, of the growths that its competing phases allow, the one that needs the least of that gas is taken, whether or not it is the best. These energies put the crystal 45 meV per atom above its competing phases of other formulas, so it is taken as level with them, which narrows the chemical potentials' range or fixes them.", "At a charge of 0 the defect can capture an electron from the conduction-band bottom, which frees 3.32 eV. The atoms then move, by 1.0 amu^½ Å in mass-weighted distance, and give 0.53 eV to phonons, so the emission peaks at 2.79 eV. Of that relaxation, 0.22 eV is the correction for the cell's size, mostly for the ions' polarisation beyond it. The motion and its forces are only those within the cell. By the forces that set off that motion, the phonons' mean energy is 76 meV, and so the Huang–Rhys factor is 6.9. That makes the band 0.47 eV wide at half its height in the cold, and 0.50 eV at 300 K. The two states' parabolas cross 3.7 eV up, which is the classical barrier to capture without light. Any error in HSE06's gap passes into these energies. Stiff modes rule the phonons' mean energy, so the Huang–Rhys factor is a lower bound. In our tests of an earlier version of this method in GaN, emission peaks were 0.15 to 0.9 eV too low, or 4 to 26% of its gap.", "With the Fermi level less than 2.24 eV below the conduction-band bottom its energy is below zero, so it would form until it had pushed the Fermi level back.", "At a charge of +1, where it isn't stable, the last carriers may be the band's own, which only so small a cell holds near the defect. HSE06 often makes so wide a gap too narrow, by a few tenths of an eV or, in the widest, by over 2 eV, so levels may lie further from one edge or both than is given, and one just inside the true gap may be missed. The edges' error also passes into the formation energies of charged states, and of those with a shallow or localised carrier.", "The chemical potentials rest on energies at 0 K in r²SCAN, by our DFT code, of the elements, the host and any competing phases, each relaxed within its symmetry and searched for lower magnetic states in small cells. Those phases were picked from lists of known and predicted crystals by earlier calculations and learned potentials' estimates, so one may have been missed. Unmeasured cells that seem to be only the host with a little of the guest weren't counted.", "The potentials depend on a compound of which our lists have no measured structure. If it isn't really so stable, the defect would usually cost less."], "on HSE06": ["Our DFT code then relaxed the perfect cell and four of the defect's structures in HSE06, on the same lattice. The perfect cell's atoms moved by up to 0.01 Å, which gained 0.01 eV, and the defect's structures were given the same moves beforehand. The valence-band top and the gap of 4.54 eV are HSE06's by our DFT code for the crystal's own cell, whose atoms were relaxed likewise, but on a k-mesh and with its symmetry kept. That widened the gap by 0.01 eV.", "The study in r²SCAN doesn't give +1 as a stable charge. In the hybrid, our test of the orbitals doesn't show the last carriers there to be the band's own. They may still lie largely on the host's atoms, so that charge is less sure.", "At each structure's end our DFT code searched for a lower electronic state, with the net spin free. The atoms were held in that search, so it can miss a state that is lower only once they have moved. For the states that count it found none more than 0.03 eV lower.", "With r²SCAN, VASP also relaxed the states that are stable or nearly so in a larger supercell, of 128 atoms whose images lie 12.0 Å apart, and corrected them likewise. That changed their energies by +0.01 eV at 0 and −0.02 eV at −1. HSE06 wasn't run in that cell, and its energies at those charges are given the same changes. Any other charge takes the change of the nearest one that was repeated without a trapped carrier. Where its own hole is spread and not trapped, that state takes the change of the one without it.", "As the Fermi level rises through the gap, the defect's charge goes from +1 to 0, then −1. (+1/0) lies 0.17 eV above the valence-band top and 4.37 eV below the conduction-band bottom. (0/−1) lies 0.85 eV above the valence-band top and 3.69 eV below the conduction-band bottom.", "Counting from the valence-band top, the study from r²SCAN's energies, in HSE06's gap of 4.53 eV on r²SCAN's structure, has (0/−1) at 1.21 eV. That study's energy at a charge of 0 isn't plain r²SCAN's, whose self-interaction tends to spread a carrier. The trapped hole's energy is taken from its orbital, as calculated in the same structure without that carrier.", "At a charge of −1, it has 4 N at 2.00 to 2.03 Å, where In had 4 N at 2.07 to 2.10 Å. At a charge of 0, with one unpaired electron and 51% of the atoms' spin on one N, it has 4 N at 1.96 to 2.15 Å, where In had 4 N at 2.07 to 2.10 Å. At a charge of +1, with two unpaired electrons and 61% of the atoms' spin on three N, it has 4 N at 1.91 to 2.10 Å, where In had 4 N at 2.07 to 2.10 Å.", "The defect's own relaxation in HSE06 gained 0.05 eV at +1, 0.03 eV at 0 and 0.00 eV at −1. With self-interaction taken out, the study in r²SCAN traps a hole 1.21 eV from the valence-band top, at a charge of 0. Methods can differ by half an eV or more on such a carrier, even on one structure.", "At a charge of 0 the defect can capture an electron from the conduction-band bottom, which frees 3.69 eV. The atoms then move, by 1.1 amu^½ Å in mass-weighted distance, and give 0.61 eV to phonons, so the emission peaks at 3.07 eV. Of that relaxation, 0.21 eV is the correction for the cell's size, mostly for the ions' polarisation beyond it. The motion and its forces are only those within the cell. By the forces that set off that motion, the phonons' mean energy is 73 meV, and so the Huang–Rhys factor is 8.4. That makes the band 0.50 eV wide at half its height in the cold, and 0.53 eV at 300 K. The two states' parabolas cross 3.8 eV up, which is the classical barrier to capture without light. Any error in HSE06's gap passes into these energies. Stiff modes rule the phonons' mean energy, so the Huang–Rhys factor is a lower bound. This hybrid's light, as it's calculated here, wasn't checked against measurement.", "No starting structure put a second hole into the first one's distortion, so a state with two may lie lower than any here, which would deepen its level or add one.", "HSE06 often makes so wide a gap too narrow, by a few tenths of an eV or, in the widest, by over 2 eV, so levels may lie further from one edge or both than is given, and one just inside the true gap may be missed.", "The search can miss holes that are trapped on separate anions, and the hybrid was given a further start for them only where its notes say so, on one choice of atoms. So a state with several holes may lie lower than any here, by some tenths of an eV or more, which would move or add levels on the valence band's side."], "on DD-RSH-CAM": ["Our DFT code then relaxed the perfect cell and four of the defect's structures in DD-RSH-CAM, on the same lattice. The perfect cell's atoms moved by up to 0.01 Å, which gained 0.01 eV, and the defect's structures were given the same moves beforehand. The valence-band top and the gap of 5.22 eV are DD-RSH-CAM's by our DFT code for the crystal's own cell, whose atoms were relaxed likewise, but on a k-mesh and with its symmetry kept. That widened the gap by 0.01 eV. DD-RSH-CAM's share of exact exchange falls from 100% at short range to 22% at long range, which is the inverse of the crystal's electronic permittivity, and is half way between at 0.3 Å.", "The study in r²SCAN doesn't give +1 as a stable charge. In the hybrid, our test of the orbitals doesn't show the last carriers there to be the band's own. They may still lie largely on the host's atoms, so that charge is less sure.", "At each structure's end our DFT code searched for a lower electronic state, with the net spin free. The atoms were held in that search, so it can miss a state that is lower only once they have moved. For the states that count it found none more than 0.03 eV lower.", "With r²SCAN, VASP also relaxed the states that are stable or nearly so in a larger supercell, of 128 atoms whose images lie 12.0 Å apart, and corrected them likewise. That changed their energies by +0.01 eV at 0 and −0.02 eV at −1. DD-RSH-CAM wasn't run in that cell, and its energies at those charges are given the same changes. Any other charge takes the change of the nearest one that was repeated without a trapped carrier. Where its own hole is spread and not trapped, that state takes the change of the one without it.", "As the Fermi level rises through the gap, the defect's charge goes from +1 to 0, then −1. (+1/0) lies 0.60 eV above the valence-band top and 4.61 eV below the conduction-band bottom. (0/−1) lies 1.41 eV above the valence-band top and 3.80 eV below the conduction-band bottom.", "Counting from the valence-band top, the study from r²SCAN's energies, in HSE06's gap of 4.5 eV, has (0/−1) at 1.21 eV. That puts (0/−1) 3.32 eV below HSE06's conduction-band bottom. That study's energy at a charge of 0 isn't plain r²SCAN's, whose self-interaction tends to spread a carrier. The trapped hole's energy is taken from its orbital, as calculated in the same structure without that carrier.", "At a charge of −1, it has 4 N at 2.01 to 2.04 Å, where In had 4 N at 2.07 to 2.11 Å. At a charge of 0, with one unpaired electron and 62% of the atoms' spin on one N, it has 4 N at 1.95 to 2.30 Å, where In had 4 N at 2.07 to 2.11 Å. At a charge of +1, with two unpaired electrons and 69% of the atoms' spin on three N, it has 4 N at 1.91 to 2.14 Å, where In had 4 N at 2.07 to 2.11 Å.", "The defect's own relaxation in DD-RSH-CAM gained 0.13 eV at +1, 0.11 eV at 0 and 0.01 eV at −1. With self-interaction taken out, the study in r²SCAN traps a hole 1.21 eV from the valence-band top, at a charge of 0. Methods can differ by half an eV or more on such a carrier, even on one structure.", "At a charge of 0 the defect can capture an electron from the conduction-band bottom, which frees 3.80 eV. The atoms then move, by 1.7 amu^½ Å in mass-weighted distance, and give 0.84 eV to phonons, so the emission peaks at 2.96 eV. Of that relaxation, 0.22 eV is the correction for the cell's size, mostly for the ions' polarisation beyond it. The motion and its forces are only those within the cell. By the forces that set off that motion, the phonons' mean energy is 67 meV, and so the Huang–Rhys factor is 12. That makes the band 0.56 eV wide at half its height in the cold, and 0.60 eV at 300 K. The two states' parabolas cross 2.6 eV up, which is the classical barrier to capture without light. Any error in DD-RSH-CAM's gap passes into these energies. Stiff modes rule the phonons' mean energy, so the Huang–Rhys factor is a lower bound. This hybrid's light, as it's calculated here, wasn't checked against measurement.", "No starting structure put a second hole into the first one's distortion, so a state with two may lie lower than any here, which would deepen its level or add one.", "The search can miss holes that are trapped on separate anions, and the hybrid was given a further start for them only where its notes say so, on one choice of atoms. So a state with several holes may lie lower than any here, by some tenths of an eV or more, which would move or add levels on the valence band's side."]}, "run_times": ["HSE06 single point, with a search for lower states, in our DFT code, 2 runs (64 atoms): 70 to 89 s each on 8 vCPUs (AMD EPYC, Intel Xeon).", "HSE06 relaxation, with a search for lower states, in our DFT code, 5 runs (64 atoms): 68 to 1,285 s each on 8 vCPUs (AMD EPYC, Intel Xeon).", "HSE06 band edges of the host in our DFT code (16 atoms): 20 s on 16 vCPUs (AMD EPYC).", "HSE06 relaxation of the host's own cell in our DFT code (16 atoms): 82 s on 8 vCPUs (Intel Xeon).", "HSE06 band edges of the host in our DFT code (16 atoms): 69 s on 8 vCPUs (Intel Xeon).", "DD-RSH-CAM single point, with a search for lower states, in our DFT code, 2 runs (64 atoms): 106 to 201 s each on 8 vCPUs (AMD EPYC, Intel Xeon).", "DD-RSH-CAM relaxation, with a search for lower states, in our DFT code, 5 runs (64 atoms): 85 to 719 s each on 8 vCPUs (AMD EPYC, Intel Xeon).", "DD-RSH-CAM band edges of the host in our DFT code (16 atoms): 29 s on 16 vCPUs (AMD EPYC).", "DD-RSH-CAM relaxation of the host's own cell in our DFT code (16 atoms): 123 s on 8 vCPUs (Intel Xeon).", "DD-RSH-CAM band edges of the host in our DFT code (16 atoms): 55 s on 8 vCPUs (Intel Xeon).", "HSE06 single point of a reference in our DFT code, 2 runs (1 to 2 atoms): 24 to 49 s each on 8 vCPUs (AMD EPYC).", "r²SCAN single point, with a search for lower states, in our DFT code, 3 runs (64 atoms): 17 to 73 s each on 8 vCPUs (AMD EPYC, Intel Xeon).", "r²SCAN single point of a reference in our DFT code, 2 runs (1 to 2 atoms): 5 to 8 s each on 8 vCPUs (AMD EPYC)."]}